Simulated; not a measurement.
{"formula": "Na3OsBr8", "space_group": "C222", "property": "Mössbauer parameters", "of": {"nucleus": "189Os"}, "method": {"name": "r²SCAN+rVV10", "program": "dft", "known_error": "These runs use the DFT code's usual PAW data, as the ground state did."}, "notes": ["The parameters are for atoms at rest. Velocities are for the γ ray of 36.2 keV. The coupling is eQVzz, for the ground level's tabulated quadrupole moment Q of +860 mb (Stone, IAEA, INDC(NDS)-0833, 2021).", "The hyperfine field rests on the calculated magnetic order, leaves out its orbital and dipolar parts, which can be as large, and isn't given as a value. It has hardly been tested at this nucleus, and may be several times off.", "The isomer shift is against a source of ¹⁸⁹Ir, from the density at the nucleus by a straight line that is fitted to the measured shifts of 5 sites. So few sites, none of them in an alloy, make the known error itself unsure, and three of them are complex ions, which we calculated in salts of our own choice. We haven't compared this nucleus's calculated couplings with measured ones.", "Spin–orbit coupling is left out, which can move the gradients at and beside Os. In our tests it moved some heavy elements' by next to nothing, and Bi's in Bi₂Se₃ by over half.", "The gradients are those of the magnetic state, whose order, uneven filling of the orbitals or slight distortion can give a site a gradient or an asymmetry that the structure's symmetry forbids.", "The gradient at Os depends on how its open d shell is filled, which spin–orbit coupling, left out here, can change. In our tests on four salts of Fe with nearly degenerate d orbitals, the splittings were mostly 1.6 to 3 times too large.", "The remaining notes are on the crystal's structure and ground state.", "Without a U, r²SCAN+rVV10 can turn an insulating oxide or halide with moments into a metal.", "The magnetic orders were compared without spin–orbit coupling, which is strong on Os, and can change which is lowest.", "r²SCAN+rVV10 can give a metal moments that are too large, or that the real one lacks, and can choose the wrong order."], "caution": "The crystal's structure or ground state is in some doubt; see the notes after the results.", "values": {"sites": {"Os": {"isomer_shift_mm_per_s": 0.46, "quadrupole_coupling_mm_per_s": -1.31, "Vzz_1e21_V_per_m2": -1.84, "asymmetry": 0.66, "Vzz_axis": "along c", "contact_hyperfine_field_T": null}}}, "structure": {"cell": {"a": 7.849, "b": 10.825, "c": 8.388}, "sites": [["Na", "2a", 0, 0, 0], ["Na", "4k", 0.25, 0.25, 0.7709], ["Os", "2d", 0, 0, 0.5], ["Br", "4g", 0, 0.263, 0], ["Br", "4h", 0, 0.2285, 0.5], ["Br", "8l", 0.2261, 0.0094, 0.2934]], "relaxed_in": "r²SCAN+rVV10", "starting_structure": "a calculated one from the Alexandria database"}, "ground_state": {"method": "r²SCAN+rVV10", "program": "dft", "energy_above_hull_meV_per_atom": 86, "magnetic_order": "antiferromagnetic", "kind_of_order_is_decided_in_this_method": false}, "notes_on_the_results": {"notes": ["At Os the calculation gives a contact hyperfine field of size 48.0 T.", "By Löwdin's projections in the DFT code, Os's d orbitals hold 6.35 electrons, and dxy + dx²−y² − (dxz + dyz)/2 − dz² is −0.05, with z along the axis of Vzz. These counts move charge from anions to cations, so they compare only between sites with like neighbours, and to about 0.03 electron. A positive imbalance makes Vzz more positive, but uneven p orbitals, which aren't counted, often outweigh it.", "The remaining notes are on the crystal's structure and ground state.", "The magnetic order is undecided, since the lowest states are too close to rank with confidence.", "Spin–orbit coupling takes the ground state's density of states at the Fermi level from 0.40 to 0.59 per eV per atom. So large a change may come from a sharp peak, and is then unreliable."]}, "run_times": {"this_property": ["r²SCAN+rVV10 single point with electric field gradients (24 atoms, 280 k-points, spin-polarised): 15 min on 16 vCPUs (Intel Xeon).", "r²SCAN+rVV10 single point with electric field gradients on a coarser k-mesh as a check (24 atoms, 144 k-points, spin-polarised): 3.5 min on 16 vCPUs (Intel Xeon).", "r²SCAN+rVV10 single point (24 atoms, 144 k-points, spin-polarised): 2.5 min on 16 vCPUs (Intel Xeon).", "Together these used 5.6 vCPU-hours."]}}